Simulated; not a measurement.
{"formula": "LiCuUS3", "space_group": "Cmcm", "property": "band gap", "method": {"name": "HSE06, without phonons or spin–orbit coupling", "program": "dft", "known_error": "We have no test on such magnets, and in our tests on four magnetic dioxides of actinides HSE06 missed the measured gap by 0.3 eV on average."}, "notes": ["The least direct gap is taken within one spin.", "HSE06's band edges were sought on its k-mesh, at points where the ground state's bands lie at or near their edges, and where its own levels pointed to a narrower gap. So a place that symmetry doesn't fix is usually taken from those bands, and is only rough.", "HSE06 with spin–orbit coupling isn't set up here for magnets.", "Spin–orbit coupling, which is left out, splits a partly filled f shell, and may change this gap markedly.", "Coordinates of k are in the reciprocal axes of the conventional cell.", "The remaining notes are on the crystal's structure and ground state.", "A partly filled 5f shell has several states in r²SCAN, and a calculation can end in one that is up to 0.1 eV per atom above the lowest, with another gap and another ranking of the magnetic orders.", "The ground state's moments on uranium are the spins alone, without the orbital moments that spin–orbit coupling brings. The real moments on uranium, and their order, may be quite different, or they may vanish.", "r²SCAN puts the filled 5f levels of uranium too high and the empty ones too low, so the real gap may be much wider than r²SCAN's.", "r²SCAN can choose the wrong magnetic order, or give one to a crystal that really has none."], "caution": "The crystal's structure or ground state is in some doubt; see the notes after the results.", "structure": {"cell": {"a": 3.861, "b": 12.163, "c": 10.405}, "sites": [["Li", "4c", 0, 0.2436, 0.25], ["Cu", "4c", 0, 0.524, 0.25], ["U", "4a", 0, 0, 0], ["S", "4c", 0, 0.915, 0.25], ["S", "8f", 0, 0.3596, 0.5793]], "relaxed_in": "r²SCAN", "starting_structure": "a calculated one from the Open Quantum Materials Database"}, "values": {"band_gap_eV": 2.13, "gap_type": "indirect", "valence_top_at": "near k = (0.13, 0, 0)", "conduction_bottom_at": "near k = (0.36, 1, 0)", "least_direct_gap_eV": 2.34, "least_direct_gap_at": "near k = (0.31, 0.95, 0)", "band_gap_with_spin_orbit_eV": null}, "ground_state": {"method": "r²SCAN", "program": "dft", "energy_above_hull_meV_per_atom": 31, "band_gap_eV": 0.36, "band_gap_with_spin_orbit_eV": 0.0, "magnetic_order": "ferromagnetic", "kind_of_order_is_decided_in_this_method": false}, "notes_on_the_results": {"notes": ["Both edges belong to the majority spin.", "The remaining notes are on the crystal's structure and ground state.", "The magnetic order is undecided, since the lowest states are too close to rank with confidence.", "The gap depends on the order: in r²SCAN and on the same k-points, another state, with opposed spins and no net moment, has a gap that is 0.05 eV wider."]}, "run_times": {"this_property": ["HSE06 single point with band energies, 2 runs (12 atoms, 48 k-points, bands at 6 k-points, spin-polarised): 9.4 to 19 min each on 16 vCPUs (Intel Xeon).", "PBEsol+U single point, 3 runs (12 atoms, 12 k-points, spin-polarised): 19 s to 2.2 min each on 4 vCPUs (Intel Xeon), summing to 3.2 min.", "PBEsol+U search for the lowest filling of the orbitals (12 atoms, 12 k-points, spin-polarised, light settings): 5.5 min on 4 vCPUs (Intel Xeon).", "Together these used 8.0 vCPU-hours."]}}